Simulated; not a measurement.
{"formula": "AgCoS2", "space_group": "R-3m", "property": "shifts of the vibrations at Γ with pressure", "method": {"name": "harmonic modes at Γ, from force constants by perturbation theory in r²SCAN, in cells with 2% less and more volume, with the shape and atoms relaxed", "program": "The DFT code, with our own scripts for the modes and their slopes", "known_error": "In our tests on 14 insulators without moments, half of 62 measured slopes, all under 10 cm⁻¹ per GPa, were met within 0.4, and nine in ten within 1.1."}, "notes": ["A Grüneisen parameter is −d ln ν/d ln V, and a slope is that times the frequency over the bulk modulus, both at zero pressure and 0 K.", "In our tests, two codes' Grüneisen parameters differed by up to 0.15 for lines above 170 cm⁻¹, and mostly by up to 0.4 for those from 90 to 150, and none under 90 was compared. For a line near 90 cm⁻¹ that pressure softens fast, they were −5.9 and −4.4.", "Polar modes are taken at their transverse frequencies.", "The remaining notes are on the crystal's structure and ground state.", "r²SCAN puts Cu's and Ag's filled d levels too high, so such a compound's gap is typically 0.6 to 1.1 eV too narrow, and can close."], "structure": {"cell": {"a": 3.349, "c": 21.201}, "sites": [["Ag", "3a", 0, 0, 0], ["Co", "3b", 0, 0, 0.5], ["S", "6c", 0, 0, 0.1125]], "relaxed_in": "r²SCAN", "starting_structure": "a calculated one from the Open Quantum Materials Database"}, "values": {"highest_mode_slope_cm-1_per_GPa": 4.0, "highest_mode_gruneisen_parameter": 0.96, "least_gruneisen_parameter_of_modes_from_50_cm-1": -1.0, "modes": [{"frequency_cm-1": 70, "symmetry": "Eu", "allowed_in": "infrared", "gruneisen_parameter": -1.0, "slope_cm-1_per_GPa": -0.7, "kinetic_energy_and_motion": "Ag 53%, Co 25%, S 21%"}, {"frequency_cm-1": 219, "symmetry": "A2u", "allowed_in": "infrared", "gruneisen_parameter": 1.49, "slope_cm-1_per_GPa": 3.4, "kinetic_energy_and_motion": "Ag 48%, Co 47%"}, {"frequency_cm-1": 287, "symmetry": "Eg", "allowed_in": "Raman", "gruneisen_parameter": 1.03, "slope_cm-1_per_GPa": 3.0, "kinetic_energy_and_motion": "S 100%"}, {"frequency_cm-1": 400, "symmetry": "A1g", "allowed_in": "Raman", "gruneisen_parameter": 1.17, "slope_cm-1_per_GPa": 4.8, "kinetic_energy_and_motion": "S 100%; stretches Ag–S and Co–S"}, {"frequency_cm-1": 401, "symmetry": "Eu", "allowed_in": "infrared", "gruneisen_parameter": 1.31, "slope_cm-1_per_GPa": 5.4, "kinetic_energy_and_motion": "S 51%, Co 49%; stretches Co–S"}, {"frequency_cm-1": 407, "symmetry": "A2u", "allowed_in": "infrared", "gruneisen_parameter": 0.96, "slope_cm-1_per_GPa": 4.0, "kinetic_energy_and_motion": "S 66%, Co 28%; stretches Co–S and Ag–S"}], "bulk_modulus_GPa": 97, "percent_change_of_axes_for_1_percent_of_volume": {"a": 0.41, "c": 0.19}}, "ground_state": {"method": "r²SCAN", "program": "dft", "energy_above_hull_meV_per_atom": 0, "magnetic_order": "none"}, "notes_on_the_results": {"notes": ["A separate calculation of its harmonic spectrum, by frozen waves, found no imaginary mode at its own wavevectors."]}, "run_times": {"this_property": ["r²SCAN relaxation in a fixed cell, 5 runs (4 atoms, 722 k-points): from 8 s (1 step) to 11 s (3 steps) on 4 vCPUs (AMD EPYC), summing to 46 s.", "r²SCAN DFPT Γ-point phonons with their ground state, 3 runs (4 atoms, 432 k-points): 7 to 17 s each on 16 vCPUs (Intel Xeon), summing to 38 s.", "Together these used 13 vCPU-minutes."]}}